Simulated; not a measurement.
{"series": "Ions by the loss of Br from SiClBrₙ, in the gas", "what_changes": "the number of Br ligands, n", "about": "These values are gathered from the members' own records, and the series may have further members that aren't given here. A pair of members is compared in the methods that have both. The methods disagree on it if two put it in opposite orders, each by more than any stated margin, and it's otherwise too close to tell if one is within that margin. Signs are counted likewise. A percentage is null where the mean size is within the margin. Agreement between methods doesn't show that they're right.", "quantities": [{"quantity": "the threshold at 0 K of dissociative attachment, with the electron on what is lost, in eV", "methods_and_checks": ["A threshold is the least energy that an electron has to bring for the parts at rest, with no barrier or resonance calculated, and a negative one means that the step gives out energy. Single points in PySCF, in a triple-zeta basis with diffuse functions (quadruple zeta for CCSD(T)), on ωB97X-D3(BJ) structures, with a shared spin–orbit shift and, unless the value is vertical, zero-point energy. A member may never have been made. Each ion has the lowest form that any start reached. Other isomers weren't searched for, and may lie lower. Thresholds of attachment aren't checked against measurements."], "members": [{"member": "e⁻ + SiClBr → SiCl + Br⁻", "ωB97M-V": 0.52, "PBE0-D3(BJ)": 0.47, "r²SCAN-D4": 0.45, "B2GP-PLYP-D3(BJ)": 0.46, "CCSD(T)": 0.42}, {"member": "e⁻ + SiClBr2 → SiClBr + Br⁻", "ωB97M-V": -1.26, "PBE0-D3(BJ)": -0.92, "r²SCAN-D4": -0.85, "B2GP-PLYP-D3(BJ)": -1.05, "CCSD(T)": -1.17}, {"member": "e⁻ + SiClBr3 → SiClBr2 + Br⁻", "ωB97M-V": 0.57, "PBE0-D3(BJ)": 0.47, "r²SCAN-D4": 0.38, "B2GP-PLYP-D3(BJ)": 0.53, "CCSD(T)": 0.54}], "agreement": {"margin": 0.05, "all methods": {"on_each_member's_sign": {"agree": 3, "disagree": 0}, "on_each_pair's_order": {"agree": 2, "disagree": 1}}, "PBE0-D3(BJ) against ωB97M-V": {"on_each_member's_sign": {"agree": 3, "disagree": 0}, "on_each_pair's_order": {"agree": 2, "disagree": 0, "too_close_to_tell": 1}, "mean_difference": 0.0633, "mean_absolute_difference_as_percent_of_the_mean_size": 20.9, "mean_absolute_difference_in_changes_between_members_as_percent_of_their_mean_size": 24.0}, "r²SCAN-D4 against ωB97M-V": {"on_each_member's_sign": {"agree": 3, "disagree": 0}, "on_each_pair's_order": {"agree": 2, "disagree": 0, "too_close_to_tell": 1}, "mean_difference": 0.05, "mean_absolute_difference_as_percent_of_the_mean_size": 28.5, "mean_absolute_difference_in_changes_between_members_as_percent_of_their_mean_size": 32.8}, "B2GP-PLYP-D3(BJ) against ωB97M-V": {"on_each_member's_sign": {"agree": 3, "disagree": 0}, "on_each_pair's_order": {"agree": 2, "disagree": 0, "too_close_to_tell": 1}, "mean_difference": 0.0367, "mean_absolute_difference_as_percent_of_the_mean_size": 13.2, "mean_absolute_difference_in_changes_between_members_as_percent_of_their_mean_size": 14.8}, "CCSD(T) against ωB97M-V": {"on_each_member's_sign": {"agree": 3, "disagree": 0}, "on_each_pair's_order": {"agree": 2, "disagree": 0, "too_close_to_tell": 1}, "mean_difference": -0.0133, "mean_absolute_difference_as_percent_of_the_mean_size": 9.4, "mean_absolute_difference_in_changes_between_members_as_percent_of_their_mean_size": 10.4}}}, {"quantity": "the threshold at 0 K of dissociative ionisation, in eV", "methods_and_checks": ["A threshold is the least energy that an electron has to bring for the parts at rest, with no barrier or resonance calculated, and a negative one means that the step gives out energy. Single points in PySCF, in a triple-zeta basis with diffuse functions (quadruple zeta for CCSD(T)), on ωB97X-D3(BJ) structures, with a shared spin–orbit shift and, unless the value is vertical, zero-point energy. A member may never have been made. Each ion has the lowest form that any start reached. Other isomers weren't searched for, and may lie lower. The check that follows covers only the members that are marked as within it. On 16 measured thresholds of dissociative ionisation (of halomethanes, three hydrides and three carbonyls), ωB97M-V is off by a mean of 0.25 eV (2.1%), which passes the limit of 3% that was set beforehand, as do its trends."], "members": [{"member": "e⁻ + SiClBr → SiCl⁺ + Br + 2 e⁻", "ωB97M-V": 10.87, "PBE0-D3(BJ)": 11.18, "r²SCAN-D4": 11.26, "B2GP-PLYP-D3(BJ)": 10.97, "CCSD(T)": 10.98}, {"member": "e⁻ + SiClBr2 → SiClBr⁺ + Br + 2 e⁻", "ωB97M-V": 11.41, "PBE0-D3(BJ)": 11.62, "r²SCAN-D4": 11.64, "B2GP-PLYP-D3(BJ)": 11.5, "CCSD(T)": 11.52}, {"member": "e⁻ + SiClBr3 → SiClBr2⁺ + Br + 2 e⁻", "ωB97M-V": 11.4, "PBE0-D3(BJ)": 11.49, "r²SCAN-D4": 11.49, "B2GP-PLYP-D3(BJ)": 11.41, "CCSD(T)": 11.45}], "agreement": {"margin": 0.05, "all methods": {"on_each_member's_sign": {"agree": 3, "disagree": 0}, "on_each_pair's_order": {"agree": 2, "disagree": 0, "too_close_to_tell": 1}}, "PBE0-D3(BJ) against ωB97M-V": {"on_each_member's_sign": {"agree": 3, "disagree": 0}, "on_each_pair's_order": {"agree": 2, "disagree": 0, "too_close_to_tell": 1}, "mean_difference": 0.203, "mean_absolute_difference_as_percent_of_the_mean_size": 1.8, "mean_absolute_difference_in_changes_between_members_as_percent_of_their_mean_size": 40.7}, "r²SCAN-D4 against ωB97M-V": {"on_each_member's_sign": {"agree": 3, "disagree": 0}, "on_each_pair's_order": {"agree": 2, "disagree": 0, "too_close_to_tell": 1}, "mean_difference": 0.237, "mean_absolute_difference_as_percent_of_the_mean_size": 2.1, "mean_absolute_difference_in_changes_between_members_as_percent_of_their_mean_size": 55.6}, "B2GP-PLYP-D3(BJ) against ωB97M-V": {"on_each_member's_sign": {"agree": 3, "disagree": 0}, "on_each_pair's_order": {"agree": 2, "disagree": 0, "too_close_to_tell": 1}, "mean_difference": 0.0667, "mean_absolute_difference_as_percent_of_the_mean_size": 0.6, "mean_absolute_difference_in_changes_between_members_as_percent_of_their_mean_size": 16.7}, "CCSD(T) against ωB97M-V": {"on_each_member's_sign": {"agree": 3, "disagree": 0}, "on_each_pair's_order": {"agree": 2, "disagree": 0, "too_close_to_tell": 1}, "mean_difference": 0.09, "mean_absolute_difference_as_percent_of_the_mean_size": 0.8, "mean_absolute_difference_in_changes_between_members_as_percent_of_their_mean_size": 11.1}}}, {"quantity": "the threshold at 0 K of dissociative attachment, with the electron on what remains, in eV", "methods_and_checks": ["A threshold is the least energy that an electron has to bring for the parts at rest, with no barrier or resonance calculated, and a negative one means that the step gives out energy. Single points in PySCF, in a triple-zeta basis with diffuse functions (quadruple zeta for CCSD(T)), on ωB97X-D3(BJ) structures, with a shared spin–orbit shift and, unless the value is vertical, zero-point energy. A member may never have been made. Each ion has the lowest form that any start reached. Other isomers weren't searched for, and may lie lower. Thresholds of attachment aren't checked against measurements."], "members": [{"member": "e⁻ + SiClBr → SiCl⁻ + Br", "ωB97M-V": 2.64, "PBE0-D3(BJ)": 2.43, "r²SCAN-D4": 2.41, "B2GP-PLYP-D3(BJ)": 2.53, "CCSD(T)": 2.46}, {"member": "e⁻ + SiClBr2 → SiClBr⁻ + Br", "ωB97M-V": 0.75, "PBE0-D3(BJ)": 0.92, "r²SCAN-D4": 1.01, "B2GP-PLYP-D3(BJ)": 0.88, "CCSD(T)": 0.77}, {"member": "e⁻ + SiClBr3 → SiClBr2⁻ + Br", "ωB97M-V": 0.65, "PBE0-D3(BJ)": 0.8, "r²SCAN-D4": 0.87, "B2GP-PLYP-D3(BJ)": 0.78, "CCSD(T)": 0.73}], "agreement": {"margin": 0.05, "all methods": {"on_each_member's_sign": {"agree": 3, "disagree": 0}, "on_each_pair's_order": {"agree": 2, "disagree": 0, "too_close_to_tell": 1}}, "PBE0-D3(BJ) against ωB97M-V": {"on_each_member's_sign": {"agree": 3, "disagree": 0}, "on_each_pair's_order": {"agree": 3, "disagree": 0}, "mean_difference": 0.0367, "mean_absolute_difference_as_percent_of_the_mean_size": 13.1, "mean_absolute_difference_in_changes_between_members_as_percent_of_their_mean_size": 19.1}, "r²SCAN-D4 against ωB97M-V": {"on_each_member's_sign": {"agree": 3, "disagree": 0}, "on_each_pair's_order": {"agree": 3, "disagree": 0}, "mean_difference": 0.0833, "mean_absolute_difference_as_percent_of_the_mean_size": 17.6, "mean_absolute_difference_in_changes_between_members_as_percent_of_their_mean_size": 24.6}, "B2GP-PLYP-D3(BJ) against ωB97M-V": {"on_each_member's_sign": {"agree": 3, "disagree": 0}, "on_each_pair's_order": {"agree": 3, "disagree": 0}, "mean_difference": 0.05, "mean_absolute_difference_as_percent_of_the_mean_size": 9.2, "mean_absolute_difference_in_changes_between_members_as_percent_of_their_mean_size": 12.1}, "CCSD(T) against ωB97M-V": {"on_each_member's_sign": {"agree": 3, "disagree": 0}, "on_each_pair's_order": {"agree": 2, "disagree": 0, "too_close_to_tell": 1}, "mean_difference": -0.0267, "mean_absolute_difference_as_percent_of_the_mean_size": 6.9, "mean_absolute_difference_in_changes_between_members_as_percent_of_their_mean_size": 13.1}}}]}